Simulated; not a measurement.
{"what": "the S 2p, Si 2p and O 1s XPS lines at a defect", "defect": "a dangling bond on Si, backed by two Si and one O", "passivant": "SH", "place": "0.6 Å into the Si from interface 1, the upper (001) face of Si under SiO₂", "stack": "HfO₂/SiO₂ on Si(001)", "series": ["XPS lines: one dangling bond's passivants (at H102, a dangling bond on Si, backed by two Si and one O) in a stack of HfO₂/SiO₂ on Si(001), by the passivant"], "model": "The clean cell has 289 atoms and is 10.9 × 10.9 Å in the plane. It repeats 16 Å of Si, 6 Å of amorphous SiO₂, 10 Å of amorphous HfO₂ and 6 Å of amorphous SiO₂, with no vacuum. The cell is a periodic stack of 16 Å of Si(001), at its own r²SCAN lattice in the plane, and 10 Å of amorphous HfO₂, of about 9.5 g/cm³, with 6 Å of amorphous SiO₂ between them on each side. The channel's two faces have 24 Si–O and 4 Si–H bonds, and 2 Si–Si between their own atoms. The film has just enough oxygen to close every shell. The learned potentials NEP89 and PET-MAD melted the film and cooled it over about 160 ps, with restraints that kept the faces' chosen bonds, the layers and a small dipole, and kept it from crystallising. It was chosen from several such quenches for a clean gap and a weak field in the channel, in r²SCAN. r²SCAN made and undid 24 defects in it, to let it settle, and relaxed its atoms and its period. A real interface has many local structures, and this is only one model.", "method": "XPS binding energies by ΔSCF in VASP 6.6.1, with plane waves to 420 eV and PAW potentials, in the screened hybrid HSE06, the meta-GGA r²SCAN and the GGA PBEsol, each self-consistent. A binding energy is the total energy with one core electron taken from one atom, less the ground state's, with the atoms held. The valence electrons relax about the hole. The hole is spherical and has no spin, and the other core electrons are frozen, so there are no multiplets, spin–orbit splittings, satellites or widths. The structures were relaxed beforehand in our DFT code's HSE06. The runs have the one k-point (¼, ¼, ¼). The electron leaves the cell, and the hole's periodic images are removed by this study's own solution of Komsa and Pasquarello's model, with the layers' calculated optical permittivities. That leaves a lone hole at its nearest interface, with the thick layer on each side going on for ever, and with any layer of under 8.5 Å between them as it is. No layer has free carriers. The defect has the lowest form that a search found near its site, from starts that were built by rule or proposed by learned potentials. It's named as it was built, and its bonds show what it became. Only a few of the added and near atoms have a hole. Most near ones were picked for a bond to an added atom or for the largest change of their potential in our DFT code, so they aren't typical. Each charge has the spin that a search for lower electronic states found in our DFT code, and keeps it with the hole. Of the charges that stayed at the defect, those given are up to three that HSE06 has lowest as the Fermi level crosses the gap of Si, with the one at its top, and the neutral one of a bare O vacancy. None under −4 was tried, and those over +4 only for some impurities and added protons. The defect's own images are removed by that model too, with static permittivities, and its cell is lined up with the clean stack at the far atoms. The PAW files are H, Hf_sv_GW, O, S_GW and Si_GW. VASP's warning from BRMIX comes once, as a charged cell's run starts from neutral atoms' densities, and is harmless there. Where mixing didn't settle, a run went on by direct minimisation, and any error from FEXCP is that first try's.", "known_errors": "Against measurements, this study's HSE06 values (r²SCAN's at metals) were off on average by 0.32 eV (28.4%) in 55 shifts of atoms at interfaces or defects (with the right sign in 50 of the 51 of 0.3 eV or more), 0.33 eV (12.1%) in 16 shifts between layers (with the right sign in 16 of the 16 of 0.3 eV or more) and 0.42 eV (42% of a typical shift of 1 eV) in 38 lines counted from another element's or from a metal's Fermi level. Our marks are 25% with nine right signs in ten for each of the first two groups, and 0.5 eV for the third. By those, the first misses. Without GeO₂'s values, whose miss led us to change Ge's PAW file, the first group was 0.29 eV (26.6%) off, and the first misses. 49 more measured values have no calculated one. A measured peak's assignment to a bonding is itself often inferred, and some were measured on another shell, as Ga's and Ge's 3d. Of the shifts in the first two groups, Si's 36 were 0.20 eV (10.8%) off; O's 12 were 0.50 eV (32.1%) off. As a test of the frozen core, HSE06's shifts between gas molecules were set against all-electron ΔSCF in PySCF: S 2p was, on average over 2 shifts, 0.52 eV (7%) too large; Si 2p was, on average over 5 shifts, 0.26 eV (12%) too large; O 1s was, on average over 15 shifts, 0.02 eV (1%) off. In r²SCAN, a cell of twice the area moved six shifts in three clean stacks by up to 0.04 eV (4% of a shift of 1 eV), and a 4 × 4 mesh of k-points by up to 0.01. A shift between two layers includes this model's interface dipole. Its error can only be judged from the band offsets, which have the functional's own error too. In our DFT code's HSE06 its barrier for holes from Si into amorphous SiO₂, as a mean over its interfaces, is 0.61 eV (14%) under the median of 4 laboratories' measurements. In our DFT code's HSE06 its barrier for holes from amorphous HfO₂ into amorphous SiO₂, as a mean over its interfaces, is 0.54 eV (53%) under the median of 2 laboratories' measurements. Over this study's defects the size checks average 0.02, 0.03 and 0.07 eV at charges 0, ±1 and ±2 (about 9, 3 and 6% of the initial-state changes), though far-reaching forms have none. At ±3 and ±4, where few have one, the correction for the defect's images averages 0.4 eV (25%). No higher charge has one, so those are the least sure. ", "notes": ["A hole and its periodic images can pull an empty level under the filled ones, and the lowest state then has electrons in that level, which sudden photoemission need not put there. Where that happened or was likely, or the run didn't settle, the value is instead that of the state which direct minimisation reaches from the ground state's orbitals, with no empty bands, of which VASP warns. That is so in PBEsol for O212 in the clean stack and O142 in the clean stack, and in r²SCAN and PBEsol for O247 in the clean stack."], "conventions": "A shift is positive where the binding energy is higher, and counts from a layer's mean line in the clean stack: Si 2p from that of the Si and O 1s from that of the amorphous SiO₂ between interfaces 1 and 2. A mean line is that of the layer's regular inner atoms, with their mean initial state and the mean screening of up to three of them. A shift's initial-state part is that of the core's Kohn–Sham level in the ground state, and its final-state part is the rest, which comes from how the hole is screened. Each binding energy is calculated as a difference from the same line in a gas, and put on an absolute scale by the measured S 2p₃/₂ at 170.2 eV in H₂S (as given in Jolly, Lawrence Berkeley Laboratory report LBL-2565, 1974), Si 2p at 107.3 eV in SiH₄ (as given in Ozaki, arXiv:1607.05544, 2016) and O 1s at 539.9 eV in H₂O (as given in Huang, J. Chem. Theory Comput., 20, 7990, 2024). A shift uses no measured value. The valence edge of Si is its bulk's, at the layer's middle in the clean stack, in each functional's own bands, and a crystal's includes spin–orbit coupling. Its distance from this cell's last filled level is our DFT code's, with r²SCAN's for PBEsol. A measurement from the Fermi level is higher by that level's height over the edge. An IAO charge is an atom's charge in our DFT code's intrinsic atomic orbitals, in HSE06, without the hole. Atoms keep their numbers in the clean stack. A depth counts from the plane that divides two layers, which an interface's own atoms can lie on either side of. Interface 1 is the upper (001) face of Si under SiO₂. Interface 2 is the first interface of SiO₂ with HfO₂. Interface 3 is the second interface of SiO₂ with HfO₂. Interface 4 is the lower (001) face of Si under SiO₂. Added atoms follow the last. A change is an atom's binding energy with the defect, less its own in the clean stack. Places in Å count from the defect's centre, with z across the layers.", "mean_lines_of_the_clean_stack": [{"line": "Si 2p", "layer": "Si", "inner_atoms": 64, "of_which_a_hole_counts_in_the_mean": 1, "shift_eV": "the zero", "Si 2p binding energy from the valence edge of Si, eV": {"HSE06": 99.13, "r²SCAN": 99.28, "PBEsol": 99.59}, "standard_deviation_of_their_initial_state_shifts_in_PBEsol_eV": 0.07, "slope_of_the_layer's_initial_state_shifts_along_z_in_PBEsol_eV_per_nm": 0.03, "part of the line that is screening by the other layers, in the continuum model, eV": 0.02}, {"line": "Si 2p", "layer": "amorphous SiO₂ between interfaces 1 and 2", "inner_atoms": 9, "of_which_a_hole_counts_in_the_mean": 3, "shift_eV": {"HSE06": 3.74, "r²SCAN": 3.83, "PBEsol": 3.45}, "Si 2p binding energy from the valence edge of Si, eV": {"HSE06": 102.87, "r²SCAN": 103.11, "PBEsol": 103.04}, "standard_deviation_of_their_initial_state_shifts_in_PBEsol_eV": 0.21, "slope_of_the_layer's_initial_state_shifts_along_z_in_PBEsol_eV_per_nm": -0.34, "part of the line that is screening by the other layers, in the continuum model, eV": -0.54}, {"line": "O 1s", "layer": "amorphous SiO₂ between interfaces 1 and 2", "inner_atoms": 14, "of_which_a_hole_counts_in_the_mean": 3, "shift_eV": "the zero", "O 1s binding energy from the valence edge of Si, eV": {"HSE06": 531.96, "r²SCAN": 532.28, "PBEsol": 532.44}, "standard_deviation_of_their_initial_state_shifts_in_PBEsol_eV": 0.16, "slope_of_the_layer's_initial_state_shifts_along_z_in_PBEsol_eV_per_nm": -0.34, "part of the line that is screening by the other layers, in the continuum model, eV": -0.54}, {"line": "O 1s", "layer": "amorphous HfO₂", "inner_atoms": 27, "of_which_a_hole_counts_in_the_mean": 3, "shift_eV": {"HSE06": -1.33, "r²SCAN": -1.4, "PBEsol": -1.32}, "O 1s binding energy from the valence edge of Si, eV": {"HSE06": 530.63, "r²SCAN": 530.88, "PBEsol": 531.12}, "standard_deviation_of_their_initial_state_shifts_in_PBEsol_eV": 0.23, "slope_of_the_layer's_initial_state_shifts_along_z_in_PBEsol_eV_per_nm": 0.02, "part of the line that is screening by the other layers, in the continuum model, eV": 0.01}, {"line": "Si 2p", "layer": "amorphous SiO₂ between interfaces 3 and 4", "inner_atoms": 8, "of_which_a_hole_counts_in_the_mean": 3, "shift_eV": {"HSE06": 3.92, "r²SCAN": 4.01, "PBEsol": 3.61}, "Si 2p binding energy from the valence edge of Si, eV": {"HSE06": 103.06, "r²SCAN": 103.29, "PBEsol": 103.2}, "standard_deviation_of_their_initial_state_shifts_in_PBEsol_eV": 0.54, "slope_of_the_layer's_initial_state_shifts_along_z_in_PBEsol_eV_per_nm": -0.11, "part of the line that is screening by the other layers, in the continuum model, eV": -0.56}, {"line": "O 1s", "layer": "amorphous SiO₂ between interfaces 3 and 4", "inner_atoms": 16, "of_which_a_hole_counts_in_the_mean": 3, "shift_eV": {"HSE06": 0.06, "r²SCAN": 0.05, "PBEsol": 0.03}, "O 1s binding energy from the valence edge of Si, eV": {"HSE06": 532.02, "r²SCAN": 532.33, "PBEsol": 532.47}, "standard_deviation_of_their_initial_state_shifts_in_PBEsol_eV": 0.33, "slope_of_the_layer's_initial_state_shifts_along_z_in_PBEsol_eV_per_nm": -0.11, "part of the line that is screening by the other layers, in the continuum model, eV": -0.53}], "the_same_atoms_in_the_clean_stack": [{"atom": "Si91", "place": "0.6 Å into the Si from interface 1", "bonds_angstrom": {"H102": 1.478, "O97": 1.66, "Si81": 2.312, "Si88": 2.326}, "iao_charge": 0.67, "Si 2p shift, eV": {"HSE06": 0.95, "r²SCAN": 1.0, "PBEsol": 0.85}, "parts_of_PBEsol's_shift_eV": {"initial_state": 0.25, "final_state": 0.6}}, {"atom": "O101", "place": "0.7 Å into the amorphous SiO₂ from interface 1", "bonds_angstrom": {"Si119": 1.616, "Si90": 1.624}, "bond_angles_degrees": [138], "iao_charge": -0.92, "O 1s shift, eV": {"HSE06": -0.66, "r²SCAN": -0.66, "PBEsol": -0.64}, "parts_of_PBEsol's_shift_eV": {"initial_state": -0.19, "final_state": -0.45}}], "with_the_defect": [{"charge": "0", "net_spin_moment_mu_B": 0, "Fermi levels at which our DFT code's HSE06 has it lowest of the charges that stayed at the defect, in eV over the valence edge of Si where that layer comes nearest, in a gap of 1.13 eV": [0.0, 1.13], "place": "at interface 1", "new_bonds_angstrom": {"Si91–S290": 2.13, "S290–H291": 1.34}, "atoms_with_a_hole": [{"atom": "S290", "which": "added", "place": "0.4 Å into the amorphous SiO₂ from interface 1", "bonds_angstrom": {"H291": 1.342, "Si91": 2.134}, "bond_angles_degrees": [97], "iao_charge": -0.26, "S 2p₃/₂ binding energy from the valence edge of Si, eV": {"HSE06": 161.81, "r²SCAN": 162.06, "PBEsol": 162.23}}, {"atom": "Si91", "which": "bonded to the added S", "place": "0.8 Å into the Si from interface 1", "bonds_angstrom": {"O97": 1.659, "S290": 2.134, "Si81": 2.292, "Si88": 2.315}, "iao_charge": 0.73, "Si 2p shift, eV": {"HSE06": 1.26, "r²SCAN": 1.29, "PBEsol": 1.12}, "parts_of_PBEsol's_shift_eV": {"initial_state": 0.64, "final_state": 0.48}, "change_eV": {"HSE06": 0.31, "r²SCAN": 0.28, "PBEsol": 0.27}, "parts_of_PBEsol's_change_eV": {"initial_state": 0.4, "final_state": -0.13}}, {"atom": "O101", "which": "2.9 Å from the defect's centre", "place": "0.7 Å into the amorphous SiO₂ from interface 1", "bonds_angstrom": {"Si119": 1.623, "Si90": 1.629}, "bond_angles_degrees": [139], "iao_charge": -0.92, "O 1s shift, eV": {"HSE06": -0.58, "r²SCAN": -0.58, "PBEsol": -0.55}, "parts_of_PBEsol's_shift_eV": {"initial_state": -0.02, "final_state": -0.53}, "change_eV": {"HSE06": 0.08, "r²SCAN": 0.08, "PBEsol": 0.09}, "parts_of_PBEsol's_change_eV": {"initial_state": 0.17, "final_state": -0.08}}], "near_atoms_angstrom": {"S290": [0.13, 0.66, 0.41], "H291": [1.15, -0.21, 0.34], "Si91": [-1.27, -0.46, -0.75], "Si81": [0.22, -1.62, -2.05], "O97": [-2.33, -1.51, -0.03], "O101": [1.69, -2.28, 0.74], "O272": [-0.28, -1.65, 2.45], "O129": [-2.18, 0.34, 2.35], "Si88": [-2.51, 1.21, -1.77], "Si90": [1.29, -3.1, -0.62], "Si119": [1.24, -2.22, 2.3], "Si76": [1.65, -0.08, -3.07], "Si84": [2.92, 1.35, -1.61], "O103": [1.27, 3.28, 1.09], "Si92": [1.97, 3.23, -0.43], "O205": [-0.98, 2.69, 2.55], "O106": [3.77, -0.18, 1.05], "O236": [2.48, -1.38, 2.95], "Si275": [-0.04, 3.84, 1.9], "Si94": [-3.48, -2.62, -0.49], "Si95": [4.52, 0.18, -0.36]}, "PBEsol's initial-state changes of the near atoms' lines, with no hole, eV": {"Si91 2p": 0.4, "Si81 2p": 0.02, "O97 1s": 0.09, "O101 1s": 0.17, "O272 1s": -0.02, "O129 1s": -0.03, "Si88 2p": 0.02, "Si90 2p": 0.09, "Si119 2p": 0.07, "Si76 2p": 0.0, "Si84 2p": 0.03, "O103 1s": -0.09, "Si92 2p": 0.0, "O205 1s": -0.03, "O106 1s": 0.08, "O236 1s": 0.05, "Si275 2p": -0.03, "Si94 2p": 0.08, "Si95 2p": 0.03}}], "agreement_of_the_functionals_on_the_changes": {"margin": 0.1, "all methods": {"on_each_atom's_sign": {"agree": 1, "disagree": 0, "too_close_to_tell": 1}, "on_each_pair's_order": {"agree": 1, "disagree": 0}}, "r²SCAN against HSE06": {"on_each_atom's_sign": {"agree": 1, "disagree": 0, "too_close_to_tell": 1}, "on_each_pair's_order": {"agree": 1, "disagree": 0}, "mean_difference": -0.015, "mean_absolute_difference_as_percent_of_the_mean_size": 7.7, "mean_absolute_difference_in_changes_between_atoms_as_percent_of_their_mean_size": 13.0}, "PBEsol against HSE06": {"on_each_atom's_sign": {"agree": 1, "disagree": 0, "too_close_to_tell": 1}, "on_each_pair's_order": {"agree": 1, "disagree": 0}, "mean_difference": -0.015, "mean_absolute_difference_as_percent_of_the_mean_size": 12.8, "mean_absolute_difference_in_changes_between_atoms_as_percent_of_their_mean_size": 21.7}}, "median minutes for one hole on 32 CPUs, with each functional starting from the last one's orbitals": {"PBEsol": 8.8, "r²SCAN": 9.7, "HSE06": 67.8}, "run_times": ["single points of the ground state in VASP, in PBEsol, then r²SCAN, then HSE06, 2 runs (289 to 290 atoms): 4,493 to 4,822 s each on 32 vCPUs (AMD EPYC, Intel Xeon).", "single points with a core hole in VASP, in PBEsol, then r²SCAN, then HSE06, 21 runs (289 to 290 atoms): 3,614 to 15,198 s each on 32 vCPUs (AMD EPYC, Intel Xeon).", "single points with a core hole and no empty bands in VASP, from PBEsol's ground state, in PBEsol, 2 runs (289 atoms): 445 to 463 s each on 32 vCPUs (AMD EPYC).", "single points with a core hole and no empty bands in VASP, from PBEsol's ground state, in PBEsol, then r²SCAN (289 atoms): 1,082 s on 32 vCPUs (AMD EPYC)."]}